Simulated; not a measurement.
{"formula": "C16H17ClO4", "space_group": "P-1", "property": "Bader charges", "method": {"name": "r²SCAN+rVV10, with Bader's analysis of the density", "program": "our DFT code", "known_error": "In our tests on over 100 crystals, our DFT code's and VASP's mean charges of an element differed by 0.01 e in the median, and by about 0.3 e at most, in perchlorates, where our DFT code's match a calculation with all the electrons."}, "notes": ["Sites are numbered by element in the order of the structure's list, and are given only where an element's atoms differ by 0.05 e or more.", "A Bader charge is not an oxidation state: in a salt it's usually smaller, and in an alloy it also counts how the atoms share the space.", "Our own script averages the atoms' charges, and gives any maximum of the density on a bond between two like atoms of a non-metal or metalloid to those atoms.", "The remaining notes are on the crystal's structure and ground state.", "In a crystal of molecules, the gap in r²SCAN+rVV10 was typically 35 to 45% narrower than by G₀W₀ in our tests."], "structure": {"cell": {"a": 8.936, "b": 9.42, "c": 9.517, "alpha": 74.71, "beta": 72.57, "gamma": 74.08}, "sites": [["C", "2i", 0.0221, 0.1961, 0.3075], ["C", "2i", 0.092, 0.0501, 0.2834], ["C", "2i", 0.0936, 0.3167, 0.2244], ["C", "2i", 0.114, 0.5082, 0.6514], ["C", "2i", 0.1548, 0.2389, 0.791], ["C", "2i", 0.1651, 0.3425, 0.6556], ["C", "2i", 0.2096, 0.0852, 0.7942], ["C", "2i", 0.2313, 0.2891, 0.5217], ["C", "2i", 0.2349, 0.0232, 0.1748], ["C", "2i", 0.2392, 0.2856, 0.1183], ["C", "2i", 0.2545, 0.7568, 0.2291], ["C", "2i", 0.2768, 0.0339, 0.6592], ["C", "2i", 0.287, 0.1365, 0.5226], ["C", "2i", 0.3101, 0.1417, 0.093], ["C", "2i", 0.3398, 0.7806, 0.7866], ["C", "2i", 0.4432, 0.6952, 0.3739], ["H", "2i", 0.0339, 0.9595, 0.3519], ["H", "2i", 0.0876, 0.7865, 0.6055], ["H", "2i", 0.1024, 0.2785, 0.896], ["H", "2i", 0.1018, 0.5701, 0.5394], ["H", "2i", 0.1261, 0.7706, 0.2417], ["H", "2i", 0.2028, 0.5498, 0.6796], ["H", "2i", 0.2001, 0.0071, 0.901], ["H", "2i", 0.2193, 0.7724, 0.857], ["H", "2i", 0.2393, 0.3688, 0.4152], ["H", "2i", 0.3236, 0.6659, 0.169], ["H", "2i", 0.3381, 0.0945, 0.419], ["H", "2i", 0.4014, 0.6727, 0.7544], ["H", "2i", 0.4077, 0.8096, 0.8496], ["H", "2i", 0.4213, 0.1221, 0.008], ["H", "2i", 0.4486, 0.6599, 0.4909], ["H", "2i", 0.5115, 0.605, 0.3123], ["H", "2i", 0.4955, 0.7946, 0.324], ["O", "2i", 0.0358, 0.4618, 0.2406], ["O", "2i", 0.2781, 0.7279, 0.3726], ["O", "2i", 0.3107, 0.8862, 0.1359], ["O", "2i", 0.3331, 0.8865, 0.6501], ["Cl", "2i", 0.3322, 0.4328, 0.0139]], "relaxed_in": "r²SCAN+rVV10", "starting_structure": "a measured one from the Crystallography Open Database"}, "values": {"mean_charges_e": {"C": 0.24, "H": 0.06, "O": -1.16, "Cl": -0.26}, "charges_of_unlike_sites_e": {"C1": -0.02, "C2": 0.0, "C3": 0.57, "C4": 0.47, "C5": -0.04, "C6": -0.02, "C7": -0.04, "C8": -0.04, "C9": 0.49, "C10": 0.05, "C11": 1.03, "C12": 0.51, "C13": 0.0, "C14": 0.02, "C15": 0.47, "C16": 0.47, "H1": 0.08, "H2": 0.1, "H3": 0.06, "H4": 0.06, "H5": 0.07, "H6": 0.03, "H7": 0.07, "H8": 0.04, "H9": 0.05, "H10": 0.06, "H11": 0.07, "H12": 0.03, "H13": 0.05, "H14": 0.11, "H15": 0.04, "H16": 0.01, "H17": 0.05}, "mean_basin_volumes_Å3": {"C": 9.7, "H": 6.6, "O": 13.9, "Cl": 30.3}}, "ground_state": {"method": "r²SCAN+rVV10", "program": "our DFT code", "energy_above_hull_meV_per_atom": 243, "magnetic_order": "none"}, "notes_on_the_results": {"notes": ["The basins leave out 2% of the cell, where the density is under 0.001 electrons per bohr³.", "The remaining notes are on the crystal's structure and ground state.", "Its volume ends 6% smaller than in the measured structure from which it began. The calculation leaves out thermal and zero-point expansion."]}, "run_times": {"this_property": ["Our DFT code, r²SCAN+rVV10 single point with Bader charges (76 atoms, 60 k-points): 31 s on 16 vCPUs (AMD EPYC)."]}}